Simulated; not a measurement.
{"material": "CuPd(110) on SrHfO₃(001) (orthorhombic perovskite structure)", "family": "metal films on oxides and halides", "design": {"metal": "CuPd(110)", "substrate": "SrHfO3(001)"}, "interface": "CuPd(110) on SrHfO₃(001) (orthorhombic perovskite structure)", "metal_structure": "caesium chloride", "model": "A clean film on a clean face, at 0 K. It is strained to a common cell with at least six of its atoms to a layer, and never to a smaller one or a multiple of that, even where the two lattices match, so it usually meets the face at many different sites. The work of adhesion is the work to part them, or twice the metal's surface energy if that is less. The contact angle follows from it by the Young–Dupré equation.", "method": "r²SCAN+rVV10 with PAW at 450 eV, in the DFT code. The learned potential PET-MAD searched for the face's reconstruction and the film's placing, and DFT relaxed the lowest that it found, with the ceramic's lower half held and the film's outer layers rigid. There is no dipole correction. Each material's crystal and surface energy, and an insulator's band edges, were calculated once beforehand, and aren't among this design's timed runs.", "check_against_measurements": {"summary": "The work of adhesion was compared with published wetting, mostly read at second hand (Harding 1970, Ogino 1973, Li 1992, Gladkikh 2015, and others). Nearly all is of liquid drops, whose works were divided by 0.78, the median ratio of the liquids' measured tensions to the calculated surface energies. On 46 pairs, changes were 0.73 J/m² off, against 0.84 for predicting none, but changes of substrate alone were no better than predicting none, and Fe, Co and Ni on silica came out about 1 J/m² too low. So the least change is supported only for a change of metal. A single contact angle, fitted to all pairs, does better, at 0.60. Pairs that reacted in the laboratory were left out, though some are allowed here, such as Ti on MgO. The angle was not scored, and the height and the barrier are unchecked. Three pairs that were found later, on Y₂O₃ and BaTiO₃, were missed by 0.4 to 0.6 J/m², and leave those figures nearly as they are. Only 16 of the listed crystals were compared, so the rest are unchecked, as are films of Sb, Bi and compounds.", "properties": {"work of adhesion": {"bar": "missed, with an error in a change of 0.73 J/m² where at most 0.45 was allowed, and 73% of signs right where 80% were needed", "least_change_taken_as_resolved": "0.8 J/m²"}}, "failed": {"a work of adhesion's change between two substrates": "an error in a change of 0.68 J/m², against a bar of 0.45 and 0.60 for predicting no change"}}, "known_limit": "The work to part is the strained film's, while the metal's surface energy is the unstrained one. The contact angle, the cap on the work of adhesion and any interface energy therefore mix the two, and may be biased where the strain changes the film's area by over 5%, as it does in this cell. The size of that bias wasn't calculated.", "warnings": ["The film is perfectly ordered, and none of its elements is let gather at a face. Its contact angle is only formal."], "work_of_adhesion_J_per_m2": 1.36, "work_to_part_J_per_m2": 1.36, "work_to_part_before_sides_relax_J_per_m2": 1.57, "work_to_part_by_PET_MAD_J_per_m2": 0.94, "given_back_as_sides_relax_J_per_m2": {"film": 0.07, "ceramic": 0.14}, "contact_angle_degrees": 108, "metal_surface_energy_J_per_m2": 1.95, "ceramic_surface_energy_mean_of_both_faces_J_per_m2": 1.63, "first_layer_above_highest_ceramic_atom_angstrom": 1.99, "first_layer_to_nearest_ceramic_atom": {"Cu–O": {"least_angstrom": 1.91, "mean_angstrom": 2.58, "film_atoms": 4, "film_atoms_near_the_least": 2, "near_means_within_angstrom": 0.35}, "Cu–Sr": {"least_angstrom": 3.63, "mean_angstrom": 3.67, "film_atoms": 4, "film_atoms_near_the_least": 4, "near_means_within_angstrom": 0.35}, "Cu–Hf": {"least_angstrom": 3.2, "mean_angstrom": 3.22, "film_atoms": 4, "film_atoms_near_the_least": 4, "near_means_within_angstrom": 0.35}, "Pd–O": {"least_angstrom": 2.58, "mean_angstrom": 3.04, "film_atoms": 4, "film_atoms_near_the_least": 1, "near_means_within_angstrom": 0.35}, "Pd–Sr": {"least_angstrom": 2.96, "mean_angstrom": 3.5, "film_atoms": 4, "film_atoms_near_the_least": 2, "near_means_within_angstrom": 0.35}, "Pd–Hf": {"least_angstrom": 3.52, "mean_angstrom": 4.13, "film_atoms": 4, "film_atoms_near_the_least": 2, "near_means_within_angstrom": 0.35}}, "in_the_top_angstrom_of_a_cell_of_the_bare_face": "4 O, 2 Sr and 2 Hf", "area_angstrom2": 47.1, "film_principal_strains": [-0.0254, -0.0298], "angle_as_laid_between_film_shortest_in_plane_bond_and_face_shortest_repeat_degrees": 54.6, "k_mesh": [5, 3, 1], "electron_barrier_with_HSE06_edges_eV": 2.53, "ceramic_HSE06_gap_on_its_mesh_eV": 5.88, "barrier_range_over_the_middle_atoms_eV": 0.28, "barrier_definition": "The bulk's HSE06 conduction edge, lined up on the electrostatic potential at the slab's middle atoms, less the slab's r²SCAN+rVV10 Fermi level. The range is the span of those atoms' line-ups. That span is between single sites of a thin, relaxed slab, and isn't the mean's error. In 173 test designs the innermost atoms alone moved the mean by at most about 0.25 eV.", "bulk_HSE06_and_r2SCAN_edges_seconds_on_16_CPUs": 79, "crystals": ["SrHfO₃ is indexed in Pnma, with a = 5.781 Å, b = 8.139 Å, c = 5.754 Å, as DFT relaxed it. It started from the Materials Project's entry mp-3378, which PET-MAD relaxed first.", "CuPd is indexed in Pm-3m, with a = 2.966 Å, as DFT relaxed it. It started from the Crystallography Open Database's entry 9008813, which PET-MAD relaxed first."], "structure_relaxed_by_PET_MAD": {"cell_angstrom": [[5.781, 0.0, 0.0], [0.0, 8.139, 0.0], [0.0, 0.0, 29.943]], "elements": ["O", "O", "O", "Sr", "Hf", "Hf", "Sr", "O", "O", "O", "O", "O", "O", "Sr", "Hf", "Hf", "Sr", "O", "O", "O", "O", "O", "O", "Sr", "Hf", "Hf", "Sr", "O", "O", "O", "O", "O", "O", "Sr", "Hf", "Hf", "Sr", "O", "O", "O", "Pd", "Pd", "Pd", "Pd", "Cu", "Cu", "Cu", "Cu", "Pd", "Pd", "Pd", "Pd", "Cu", "Cu", "Cu", "Cu", "Pd", "Pd", "Pd", "Pd", "Cu", "Cu", "Cu", "Cu", "Pd", "Pd", "Pd", "Pd", "Cu", "Cu", "Cu", "Cu"], "positions_angstrom": [[3.882, 8.093, 5.5], [3.882, 4.115, 5.5], [0.201, 2.034, 6.038], [2.731, 6.104, 6.349], [5.54, 0.048, 6.476], [5.539, 4.021, 6.476], [2.749, 2.035, 6.189], [0.145, 6.104, 6.472], [1.655, 3.899, 7.608], [1.655, 0.17, 7.608], [4.643, 0.25, 8.194], [4.643, 3.819, 8.194], [3.046, 6.104, 8.876], [0.161, 2.034, 9.342], [2.835, 8.123, 9.261], [2.835, 4.086, 9.261], [5.63, 6.104, 9.324], [2.79, 2.035, 9.632], [1.257, 4.371, 10.546], [1.257, 7.838, 10.546], [4.138, 7.867, 10.96], [4.138, 4.339, 10.961], [5.712, 2.035, 11.854], [2.74, 6.105, 12.159], [5.743, 8.124, 12.211], [5.743, 4.084, 12.211], [3.028, 2.035, 12.139], [0.135, 6.104, 12.58], [1.756, 3.835, 13.322], [1.757, 0.231, 13.321], [4.567, 0.179, 13.889], [4.568, 3.889, 13.89], [3.009, 6.104, 14.813], [5.661, 2.033, 15.252], [2.748, 0.02, 15.016], [2.747, 4.047, 15.016], [5.581, 6.103, 15.129], [3.018, 2.034, 15.356], [1.017, 4.149, 15.996], [1.017, 8.06, 15.994], [2.805, 2.022, 17.982], [2.796, 6.096, 18.053], [-0.165, 2.027, 18.238], [-0.174, 6.093, 18.218], [1.291, 4.068, 17.88], [1.285, -0.017, 17.879], [4.208, 4.066, 17.908], [4.213, -0.014, 17.903], [2.735, 4.068, 20.088], [2.736, -0.018, 20.085], [-0.131, 4.049, 20.166], [-0.131, 0.002, 20.165], [1.368, 2.024, 20.221], [1.328, 6.094, 20.239], [4.135, 2.024, 20.248], [4.169, 6.094, 20.263], [2.75, 2.053, 22.346], [2.75, 6.123, 22.346], [-0.14, 2.053, 22.346], [-0.14, 6.123, 22.346], [1.305, 4.088, 22.346], [1.305, 0.018, 22.346], [4.196, 4.088, 22.346], [4.196, 0.018, 22.346], [2.75, 4.088, 24.443], [2.75, 0.018, 24.443], [-0.14, 4.088, 24.443], [-0.14, 0.018, 24.443], [1.305, 2.053, 24.443], [1.305, 6.123, 24.443], [4.196, 2.053, 24.443], [4.196, 6.123, 24.443]]}, "structure_relaxed_by_DFT": {"cell_angstrom": [[5.781, 0.0, 0.0], [0.0, 8.139, 0.0], [0.0, 0.0, 29.943]], "elements": ["O", "O", "O", "Sr", "Hf", "Hf", "Sr", "O", "O", "O", "O", "O", "O", "Sr", "Hf", "Hf", "Sr", "O", "O", "O", "O", "O", "O", "Sr", "Hf", "Hf", "Sr", "O", "O", "O", "O", "O", "O", "Sr", "Hf", "Hf", "Sr", "O", "O", "O", "Pd", "Pd", "Pd", "Pd", "Cu", "Cu", "Cu", "Cu", "Pd", "Pd", "Pd", "Pd", "Cu", "Cu", "Cu", "Cu", "Pd", "Pd", "Pd", "Pd", "Cu", "Cu", "Cu", "Cu", "Pd", "Pd", "Pd", "Pd", "Cu", "Cu", "Cu", "Cu"], "positions_angstrom": [[3.882, 8.093, 5.5], [3.882, 4.115, 5.5], [0.201, 2.034, 6.038], [2.731, 6.104, 6.349], [5.54, 0.048, 6.476], [5.539, 4.021, 6.476], [2.749, 2.035, 6.189], [0.145, 6.104, 6.472], [1.655, 3.899, 7.608], [1.655, 0.17, 7.608], [4.643, 0.25, 8.194], [4.643, 3.819, 8.194], [3.046, 6.104, 8.876], [0.161, 2.034, 9.342], [2.835, 8.123, 9.261], [2.835, 4.086, 9.261], [5.63, 6.104, 9.324], [2.79, 2.035, 9.632], [1.257, 4.371, 10.546], [1.257, 7.838, 10.546], [4.137, 7.87, 10.952], [4.137, 4.339, 10.952], [5.71, 2.035, 11.855], [2.744, 6.104, 12.165], [5.747, 8.124, 12.205], [5.747, 4.085, 12.205], [3.033, 2.035, 12.151], [0.133, 6.104, 12.562], [1.745, 3.835, 13.33], [1.746, 0.234, 13.33], [4.565, 0.17, 13.879], [4.564, 3.9, 13.878], [3.002, 6.104, 14.811], [5.68, 2.035, 15.201], [2.748, 0.018, 15.025], [2.748, 4.052, 15.025], [5.592, 6.105, 15.091], [3.03, 2.035, 15.338], [1.01, 4.142, 15.978], [1.01, 8.068, 15.978], [2.792, 2.03, 17.911], [2.784, 6.103, 17.977], [-0.166, 2.034, 18.16], [-0.179, 6.1, 18.141], [1.284, 4.076, 17.868], [1.279, -0.013, 17.868], [4.198, 4.068, 17.926], [4.203, -0.006, 17.925], [2.723, 4.077, 20.061], [2.723, -0.006, 20.06], [-0.136, 4.06, 20.119], [-0.136, 0.01, 20.119], [1.355, 2.035, 20.14], [1.32, 6.105, 20.157], [4.131, 2.035, 20.163], [4.16, 6.105, 20.175], [2.743, 2.045, 22.274], [2.743, 6.114, 22.274], [-0.148, 2.045, 22.274], [-0.148, 6.114, 22.274], [1.298, 4.08, 22.274], [1.298, 0.01, 22.274], [4.188, 4.08, 22.274], [4.188, 0.01, 22.274], [2.743, 4.08, 24.372], [2.743, 0.01, 24.372], [-0.148, 4.08, 24.372], [-0.148, 0.01, 24.372], [1.298, 2.045, 24.372], [1.298, 6.114, 24.372], [4.188, 2.045, 24.372], [4.188, 6.114, 24.372]]}, "run_times": ["search of a film's placings with PET-MAD (72 atoms): 53 s on 16 vCPUs (AMD EPYC).", "r²SCAN+rVV10 relaxation of a slab, 5 runs (32 to 72 atoms): 54 to 170 s each on 16 vCPUs (AMD EPYC).", "r²SCAN+rVV10 levels of a slab (72 atoms): 89 s on 16 vCPUs (Intel Xeon)."]}